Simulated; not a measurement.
{"formula": "Hf4C2BiSb", "space_group": "P-6m2", "property": "Bader charges", "method": {"name": "r²SCAN, with Bader's analysis of the density", "program": "our DFT code", "known_error": "In our tests on over 100 crystals, our DFT code's and VASP's mean charges of an element differed by 0.01 e in the median, and by about 0.3 e at most, in perchlorates, where our DFT code's match a calculation with all the electrons."}, "notes": ["A Bader charge is not an oxidation state: in a salt it's usually smaller, and in an alloy it also counts how the atoms share the space.", "Our own script averages the atoms' charges, and gives any maximum of the density on a bond between two like atoms of a non-metal or metalloid to those atoms.", "Electrons between the atoms, as in an electride, count as an atom's unless the density has a maximum there.", "The values leave out spin–orbit coupling."], "values": {"mean_charges_e": {"Hf": 1.67, "C": -2.3, "Bi": -0.96, "Sb": -1.13}, "mean_basin_volumes_Å3": {"Hf": 13.7, "C": 14.9, "Bi": 29.5, "Sb": 27.7}}, "structure": {"cell": {"a": 3.434, "c": 13.897}, "sites": [["Hf", "2g", 0, 0, 0.3408], ["Hf", "2h", "1/3", "2/3", 0.1711], ["C", "2i", "2/3", "1/3", 0.2547], ["Bi", "1a", 0, 0, 0], ["Sb", "1d", "1/3", "2/3", 0.5]], "relaxed_in": "r²SCAN", "starting_structure": "a calculated one from the Open Quantum Materials Database"}, "ground_state": {"method": "r²SCAN", "program": "our DFT code", "energy_above_hull_meV_per_atom": 45, "magnetic_order": "none"}, "run_times": {"this_property": ["Our DFT code, r²SCAN single point with Bader charges (8 atoms, 784 k-points): 39 s on 4 vCPUs (AMD EPYC)."]}}